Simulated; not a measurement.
{"formula": "Cs3BiCl6", "space_group": "C2/c", "property": "refractive index and optical absorption", "method": {"name": "r²SCAN+rVV10 by independent particles, moved to HSE06's gap, without excitons, local fields, phonons or spin–orbit coupling", "program": "dft", "known_error": "In our tests on 54 crystals with direct gaps over 1.2 eV, it missed the refractive index measured below the gap by 3% on average, while Abbe numbers were about a quarter too high, and absorption near the edge was often only half the measured."}, "notes": ["If p, d or f levels of Bi form a band edge, spin–orbit coupling mixes them, which can brighten a weak or forbidden transition, though not one that parity forbids, and can shrink the spread between polarisations.", "The onsets share the error of HSE06's gap. In our tests on 56 compounds of Tl, Pb or Bi, HSE06 without spin–orbit coupling missed the measured gap by 0.5 eV on average, and was usually too wide.", "Coordinates of k are in the reciprocal axes of the conventional cell.", "The remaining notes are on the crystal's structure and ground state.", "Without spin–orbit coupling, the gap in r²SCAN+rVV10 of a compound of Pb, Bi or Po can be far wider than the real one, as it is in PbTe and Bi₂Te₃.", "With spin–orbit coupling a gap in r²SCAN+rVV10 is usually too narrow, so it needn't be nearer the real one than the gap without."], "caution": "Some of these results are doubtful; see the notes after them.", "structure": {"cell": {"a": 27.049, "b": 8.132, "c": 12.932, "beta": 99.4}, "sites": [["Cs", "8f", 0.0504, 0.2429, 0.9309], ["Cs", "8f", 0.1551, 0.1837, 0.6456], ["Cs", "8f", 0.1596, 0.3175, 0.2966], ["Bi", "4c", 0.25, 0.25, 0], ["Bi", "4e", 0, 0.2836, 0.25], ["Cl", "8f", 0.0567, 0.0459, 0.1804], ["Cl", "8f", 0.0587, 0.2734, 0.4393], ["Cl", "8f", 0.0572, 0.4683, 0.6891], ["Cl", "8f", 0.1728, 0.0488, 0.9186], ["Cl", "8f", 0.1746, 0.4539, 0.033], ["Cl", "8f", 0.2498, 0.11, 0.1913]], "relaxed_in": "r²SCAN+rVV10", "starting_structure": "a measured one from the Crystallography Open Database"}, "values": {"refractive_index_at_long_wavelengths": 1.79, "electronic_permittivity": 3.2, "refractive_index_at_589_nm": 1.83, "refractive_index_at_589_nm_by_polarisation": {"at 7° from c": 1.83, "along b": 1.83, "nearly perpendicular to the bc plane": 1.84}, "birefringence_at_long_wavelengths": 0.014, "birefringence_at_589_nm": 0.015, "abbe_number": 26, "onset_of_direct_absorption_at_1_per_μm_eV": 4.87, "onset_above_band_gap_eV": 0.2, "onset_of_direct_absorption_at_10_per_μm_eV": 5.02, "direct_absorption_at_589_nm_per_μm": 0, "efficiency_of_an_ideal_solar_cell_0.5_μm_thick_by_direct_absorption_percent": 0.0}, "measured": ["Measured: refractive index 1.734 (at 589 nm, least principal value).", "Measured: refractive index 1.754 (at 589 nm, greatest principal value)."], "ground_state": {"method": "r²SCAN+rVV10", "program": "dft", "energy_above_hull_meV_per_atom": 0, "magnetic_order": "none"}, "notes_on_the_results": {"notes": ["Every transition is moved up by 0.55 eV, which makes the least direct gap 4.68 eV, as in HSE06. That is also its band gap, to within 0.02 eV.", "The transition across r²SCAN+rVV10's least direct gap, at the zone-boundary point k = (1, 0, 0), is forbidden or nearly so: its Kane energy 2|p|²/m is under 0.01 eV. The first transition at that point whose mean Kane energy is 1 eV or more lies 0.33 eV higher.", "Some polarisation reaches 1 per μm at 4.84 eV, and at 4.96 eV all of them do, a spread of 0.11 eV. The first polarisation lies at 40° from a and the last along b, 90° apart.", "Up to 12 eV, the mean ε₂, smoothed by 0.1 eV, has peaks of 3.4 at 5.4 eV, 5.2 at 6.7 eV and 2.8 at 9.7 eV.", "Spin–orbit coupling, which is left out, narrows the least direct gap by 0.95 eV, and may move the onsets by as much.", "The remaining notes are on the crystal's structure and ground state.", "The ground state's band edges weren't searched for again with spin–orbit coupling, so its gap with that may be too wide."]}, "run_times": {"this_property": ["HSE06 single point with band energies (40 atoms, 6 k-points, bands at 5 k-points): 48 s on 32 vCPUs (AMD EPYC).", "r²SCAN+rVV10 single point with independent-particle optics (40 atoms, 15 k-points, 405 bands, k·p interpolation between the k-points): 74 s on 16 vCPUs (AMD EPYC).", "r²SCAN+rVV10 single point with independent-particle optics (40 atoms, 15 k-points, 1 k-point for the optics, 110 empty bands): 59 s on 16 vCPUs (AMD EPYC).", "Together these used 61 vCPU-minutes."]}}